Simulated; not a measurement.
{"series": "Guests between the atoms in GaAs (F-43m)", "what_changes": "the guest", "about": "These values are gathered from the members' own records, and the series may have further members that aren't given here. A pair of members is compared in the methods that have both. The methods disagree on it if two put it in opposite orders, each by more than any stated margin, and it's otherwise too close to tell if one is within that margin. Signs are counted likewise. A percentage is null where the mean size is within the margin. Agreement between methods doesn't show that they're right.", "quantities": [{"quantity": "the donor level, at which it stops being positive, in eV below the conduction-band bottom", "methods_and_checks": ["Each member is one guest atom in a supercell at one k-point, corrected for the cell's size, and usually by a larger cell in r²SCAN, which in narrow gaps has four. With VASP its structures were searched for in PBEsol and relaxed in r²SCAN, with rVV10 where that is named. The hybrids HSE06 and DD-RSH-CAM, in our DFT code, start mainly from those and from each other's, and r²SCAN's levels are set against HSE06's band edges, so the three aren't independent. Spin–orbit coupling is left out. Where an element has several sites, members may be on different ones. A value that isn't settled is left out, and the members' own records have further doubts. On 104 measured levels r²SCAN was 14% of the gap off on average, which passed our mark. It missed on 3d metals on a site and in Ge. On 105 measured levels HSE06 was 13% of the gap off on average, which passed our mark. It missed on 3d metals on a site, on interstitials and in Ge. On 98 measured levels DD-RSH-CAM was 16% of the gap off on average, which passed our mark. It missed on 3d metals on a site, on interstitials, in Ge, on single acceptors, on interstitial hydrogen and on 3d metals. The tests of the method as it's run here weren't blind: the calculation, and our rules for which values count, were refined after results on those cases had been seen, though nothing was fitted to them. In earlier blind tests against measurement, all three passed our mark on hydrogen and missed it on single donors, and r²SCAN passed it on 3d metals and missed it on single acceptors. A level in the gap is never negative, so the tally of signs says nothing here."], "members": [{"member": "H", "note": "It is (+1/−1) in each method.", "r²SCAN": 0.5, "HSE06": 0.45, "DD-RSH-CAM": 0.68}, {"member": "Li", "note": "A hydrogen-like model gives it in each method.", "r²SCAN": 0.01, "HSE06": 0.0, "DD-RSH-CAM": 0.0}, {"member": "B", "note": "It is (+1/−1) in HSE06 and DD-RSH-CAM. At a charge of +1 it has taken one Ga's site in r²SCAN, so the atom without a site is the host's.", "r²SCAN": 0.41, "HSE06": 0.27, "DD-RSH-CAM": 0.45}, {"member": "C", "r²SCAN": 0.92, "HSE06": 0.8, "DD-RSH-CAM": 0.98}, {"member": "N", "note": "It isn't settled in r²SCAN.", "HSE06": 1.26, "DD-RSH-CAM": 1.41}, {"member": "O", "note": "None is counted, though there may be one, in each method."}, {"member": "F", "note": "It is (+1/−1) in each method.", "r²SCAN": 1.26, "HSE06": 1.16, "DD-RSH-CAM": 1.37}, {"member": "Na", "note": "A hydrogen-like model gives it in each method.", "r²SCAN": 0.01, "HSE06": 0.0, "DD-RSH-CAM": 0.0}, {"member": "Mg", "note": "It is (+2/0) in each method. It was also given starting structures that our other runs suggested, which other members may have lacked. At a charge of 0 it has taken one Ga's site in r²SCAN, so the atom without a site is the host's.", "r²SCAN": 0.27, "HSE06": 0.21, "DD-RSH-CAM": 0.38}, {"member": "Al", "note": "A hydrogen-like model gives it in each method. At a charge of +1 it has taken one Ga's site in r²SCAN, so the atom without a site is the host's.", "r²SCAN": 0.01, "HSE06": 0.0, "DD-RSH-CAM": 0.0}, {"member": "Si", "note": "It is (+2/0) in each method. It was also given starting structures that our other runs suggested, which other members may have lacked. At a charge of +2 it has taken one Ga's site in r²SCAN, so the atom without a site is the host's. At a charge of 0 and −2 it has taken one As's site in r²SCAN, so the atom without a site is the host's.", "r²SCAN": 0.52, "HSE06": 0.45, "DD-RSH-CAM": 0.59}, {"member": "P", "r²SCAN": 0.5, "HSE06": 0.42, "DD-RSH-CAM": 0.63}, {"member": "Cl", "note": "It is (+1/−1) in each method.", "r²SCAN": 0.39, "HSE06": 0.36, "DD-RSH-CAM": 0.58}, {"member": "Ar", "note": "None was found in each method."}, {"member": "K", "note": "A hydrogen-like model gives it in each method.", "r²SCAN": 0.01, "HSE06": 0.0, "DD-RSH-CAM": 0.0}, {"member": "Mn", "note": "It is (+2/0) in HSE06 and DD-RSH-CAM. It was also given starting structures that our other runs suggested, which other members may have lacked. At a charge of 0 it has taken one Ga's site in r²SCAN, so the atom without a site is the host's.", "r²SCAN": 0.22, "HSE06": 0.22, "DD-RSH-CAM": 0.37}, {"member": "Fe", "note": "It isn't settled in HSE06 and DD-RSH-CAM. It was also given starting structures that our other runs suggested, which other members may have lacked.", "r²SCAN": 0.33}, {"member": "Ni", "note": "It isn't settled in DD-RSH-CAM.", "r²SCAN": 1.04, "HSE06": 0.74}, {"member": "Cu", "note": "A hydrogen-like model gives it in each method. It was also given starting structures that our other runs suggested, which other members may have lacked.", "r²SCAN": 0.01, "HSE06": 0.0, "DD-RSH-CAM": 0.0}, {"member": "Zn", "note": "It is (+2/0) in each method. It was also given starting structures that our other runs suggested, which other members may have lacked. At a charge of 0 it has taken one Ga's site in r²SCAN, so the atom without a site is the host's.", "r²SCAN": 0.66, "HSE06": 0.55, "DD-RSH-CAM": 0.68}, {"member": "Mo", "r²SCAN": 0.59, "HSE06": 0.53, "DD-RSH-CAM": 0.71}, {"member": "Ru", "r²SCAN": 0.79, "HSE06": 0.78, "DD-RSH-CAM": 1.06}, {"member": "Pd", "note": "None is counted, though there may be one, in each method."}, {"member": "Ag", "note": "A hydrogen-like model gives it in each method.", "r²SCAN": 0.01, "HSE06": 0.0, "DD-RSH-CAM": 0.0}, {"member": "Ta", "r²SCAN": 0.16, "HSE06": 0.08, "DD-RSH-CAM": 0.28}, {"member": "W", "r²SCAN": 0.53, "HSE06": 0.45, "DD-RSH-CAM": 0.66}, {"member": "Pt", "r²SCAN": 1.16, "HSE06": 1.21, "DD-RSH-CAM": 1.41}, {"member": "Au", "note": "It is (+1/−1) in each method.", "r²SCAN": 0.2, "HSE06": 0.12, "DD-RSH-CAM": 0.28}], "agreement": {"margin": 0.05, "all methods": {"on_each_member's_sign": {"agree": 18, "disagree": 0, "too_close_to_tell": 6}, "on_each_pair's_order": {"agree": 235, "disagree": 2, "too_close_to_tell": 38}}, "HSE06 against r²SCAN": {"on_each_member's_sign": {"agree": 17, "disagree": 0, "too_close_to_tell": 6}, "on_each_pair's_order": {"agree": 222, "disagree": 1, "too_close_to_tell": 30}, "mean_difference": -0.06, "mean_absolute_difference_as_percent_of_the_mean_size": 14.5, "mean_absolute_difference_in_changes_between_members_as_percent_of_their_mean_size": 16.1}, "DD-RSH-CAM against r²SCAN": {"on_each_member's_sign": {"agree": 16, "disagree": 0, "too_close_to_tell": 6}, "on_each_pair's_order": {"agree": 196, "disagree": 1, "too_close_to_tell": 34}, "mean_difference": 0.0895, "mean_absolute_difference_as_percent_of_the_mean_size": 22.9, "mean_absolute_difference_in_changes_between_members_as_percent_of_their_mean_size": 23.2}}}, {"quantity": "the acceptor level, at which it turns negative, in eV above the valence-band top", "methods_and_checks": ["Each member is one guest atom in a supercell at one k-point, corrected for the cell's size, and usually by a larger cell in r²SCAN, which in narrow gaps has four. With VASP its structures were searched for in PBEsol and relaxed in r²SCAN, with rVV10 where that is named. The hybrids HSE06 and DD-RSH-CAM, in our DFT code, start mainly from those and from each other's, and r²SCAN's levels are set against HSE06's band edges, so the three aren't independent. Spin–orbit coupling is left out. Where an element has several sites, members may be on different ones. A value that isn't settled is left out, and the members' own records have further doubts. On 104 measured levels r²SCAN was 14% of the gap off on average, which passed our mark. It missed on 3d metals on a site and in Ge. On 105 measured levels HSE06 was 13% of the gap off on average, which passed our mark. It missed on 3d metals on a site, on interstitials and in Ge. On 98 measured levels DD-RSH-CAM was 16% of the gap off on average, which passed our mark. It missed on 3d metals on a site, on interstitials, in Ge, on single acceptors, on interstitial hydrogen and on 3d metals. The tests of the method as it's run here weren't blind: the calculation, and our rules for which values count, were refined after results on those cases had been seen, though nothing was fitted to them. In earlier blind tests against measurement, all three passed our mark on hydrogen and missed it on single donors, and r²SCAN passed it on 3d metals and missed it on single acceptors. A level in the gap is never negative, so the tally of signs says nothing here."], "members": [{"member": "H", "note": "It is (+1/−1) in each method.", "r²SCAN": 0.86, "HSE06": 0.91, "DD-RSH-CAM": 0.89}, {"member": "Li", "note": "None was found in each method."}, {"member": "B", "note": "It is (+1/−1) in HSE06 and DD-RSH-CAM. At a charge of +1 it has taken one Ga's site in r²SCAN, so the atom without a site is the host's.", "r²SCAN": 1.0, "HSE06": 1.08, "DD-RSH-CAM": 1.13}, {"member": "C", "r²SCAN": 1.02, "HSE06": 1.05, "DD-RSH-CAM": 1.07}, {"member": "N", "note": "It rests on a trapped carrier's orbital in r²SCAN.", "r²SCAN": 0.91, "HSE06": 0.83, "DD-RSH-CAM": 0.87}, {"member": "O", "note": "It is (0/−2) in each method.", "r²SCAN": 1.13, "HSE06": 1.24, "DD-RSH-CAM": 1.23}, {"member": "F", "note": "It is (+1/−1) in each method.", "r²SCAN": 0.1, "HSE06": 0.19, "DD-RSH-CAM": 0.2}, {"member": "Na", "note": "None was found in each method."}, {"member": "Mg", "note": "None was found in each method. It was also given starting structures that our other runs suggested, which other members may have lacked. At a charge of 0 it has taken one Ga's site in r²SCAN, so the atom without a site is the host's."}, {"member": "Al", "note": "None was found in each method. At a charge of +1 it has taken one Ga's site in r²SCAN, so the atom without a site is the host's."}, {"member": "Si", "note": "It is (0/−2) in r²SCAN and DD-RSH-CAM. None was found in HSE06. It was also given starting structures that our other runs suggested, which other members may have lacked. At a charge of +2 it has taken one Ga's site in r²SCAN, so the atom without a site is the host's. At a charge of 0 and −2 it has taken one As's site in r²SCAN, so the atom without a site is the host's.", "r²SCAN": 1.31, "DD-RSH-CAM": 1.4}, {"member": "P", "r²SCAN": 0.96, "HSE06": 0.99, "DD-RSH-CAM": 0.98}, {"member": "Cl", "note": "It is (+1/−1) in each method.", "r²SCAN": 0.97, "HSE06": 1.0, "DD-RSH-CAM": 1.0}, {"member": "Ar", "note": "None was found in each method."}, {"member": "K", "note": "None was found in each method."}, {"member": "Ti", "note": "None is counted, though there may be one, in each method."}, {"member": "Cr", "note": "None is counted, though there may be one, in each method."}, {"member": "Mn", "note": "None was found in r²SCAN and DD-RSH-CAM. None is counted, though there may be one, in HSE06. It was also given starting structures that our other runs suggested, which other members may have lacked. At a charge of 0 it has taken one Ga's site in r²SCAN, so the atom without a site is the host's."}, {"member": "Fe", "note": "None was found in r²SCAN. None is counted, though there may be one, in HSE06 and DD-RSH-CAM. It was also given starting structures that our other runs suggested, which other members may have lacked."}, {"member": "Co", "note": "None is counted, though there may be one, in each method."}, {"member": "Ni", "note": "None is counted, though there may be one, in each method."}, {"member": "Cu", "note": "None was found in each method. It was also given starting structures that our other runs suggested, which other members may have lacked."}, {"member": "Zn", "note": "None was found in each method. It was also given starting structures that our other runs suggested, which other members may have lacked. At a charge of 0 it has taken one Ga's site in r²SCAN, so the atom without a site is the host's."}, {"member": "Mo", "note": "None was found in each method."}, {"member": "Ru", "note": "None was found in HSE06 and DD-RSH-CAM. None is counted, though there may be one, in r²SCAN."}, {"member": "Pd", "note": "None is counted, though there may be one, in each method."}, {"member": "Ag", "note": "None was found in each method."}, {"member": "Ta", "note": "None was found in each method."}, {"member": "W", "note": "None was found in each method."}, {"member": "Pt", "note": "None is counted, though there may be one, in each method."}, {"member": "Au", "note": "It is (+1/−1) in each method.", "r²SCAN": 1.16, "HSE06": 1.23, "DD-RSH-CAM": 1.29}], "agreement": {"margin": 0.05, "all methods": {"on_each_member's_sign": {"agree": 10, "disagree": 0}, "on_each_pair's_order": {"agree": 37, "disagree": 0, "too_close_to_tell": 8}}, "DD-RSH-CAM against r²SCAN": {"on_each_member's_sign": {"agree": 10, "disagree": 0}, "on_each_pair's_order": {"agree": 37, "disagree": 0, "too_close_to_tell": 8}, "mean_difference": 0.064, "mean_absolute_difference_as_percent_of_the_mean_size": 7.6, "mean_absolute_difference_in_changes_between_members_as_percent_of_their_mean_size": 20.3}, "HSE06 against r²SCAN": {"on_each_member's_sign": {"agree": 9, "disagree": 0}, "on_each_pair's_order": {"agree": 28, "disagree": 0, "too_close_to_tell": 8}, "mean_difference": 0.0456, "mean_absolute_difference_as_percent_of_the_mean_size": 7.0, "mean_absolute_difference_in_changes_between_members_as_percent_of_their_mean_size": 20.3}}}, {"quantity": "formation energy from the elements at 0 K, with the Fermi level in mid-gap, in eV", "methods_and_checks": ["The guest comes from its element at 0 K, and any atom that it replaces returns to its own, so no compound limits their chemical potentials. The Fermi level is in the middle of HSE06's gap, and each method has its own lowest charge there. The elements have r²SCAN's structures and magnetic orders in each method, but for weak moments and moves worth under 0.05 eV, and any change that r²SCAN found in a larger supercell is added in each. Unless it's noted otherwise, the r²SCAN and rev-vdW-DF2 values are VASP's, shifted by our DFT code's difference from it on single points in r²SCAN. The HSE06 value comes from the same code and supercells as its levels, with no dispersion forces. The rev-vdW-DF2 value comes from single points in VASP on r²SCAN's structures and spins, at each charge within 0.5 eV of the lowest in r²SCAN. HSE06's and rev-vdW-DF2's formation energies haven't been checked against measurements."], "members": [{"member": "H", "r²SCAN": 1.43, "HSE06": 1.43, "rev-vdW-DF2": 1.45}, {"member": "Li", "r²SCAN": -0.36, "HSE06": -0.36, "rev-vdW-DF2": -0.3}, {"member": "B", "note": "At a charge of +1 it has taken one Ga's site in r²SCAN, so the atom without a site is the host's.", "r²SCAN": 4.06, "HSE06": 3.99, "rev-vdW-DF2": 3.64}, {"member": "C", "r²SCAN": 4.88, "HSE06": 5.12, "rev-vdW-DF2": 4.94}, {"member": "N", "r²SCAN": 2.87, "HSE06": 3.23}, {"member": "O", "r²SCAN": -0.79, "HSE06": -0.58, "rev-vdW-DF2": -0.87}, {"member": "F", "r²SCAN": -2.18, "HSE06": -1.86, "rev-vdW-DF2": -2.19}, {"member": "Na", "r²SCAN": 0.62, "HSE06": 0.77, "rev-vdW-DF2": 0.77}, {"member": "Mg", "note": "It was also given starting structures that our other runs suggested, which other members may have lacked. At a charge of 0 it has taken one Ga's site in r²SCAN, so the atom without a site is the host's.", "r²SCAN": 1.26, "HSE06": 1.27, "rev-vdW-DF2": 1.31}, {"member": "Al", "note": "At a charge of +1 it has taken one Ga's site in r²SCAN, so the atom without a site is the host's.", "r²SCAN": 2.29, "HSE06": 2.26, "rev-vdW-DF2": 1.96}, {"member": "Si", "note": "It was also given starting structures that our other runs suggested, which other members may have lacked. At a charge of +2 it has taken one Ga's site in r²SCAN, so the atom without a site is the host's. At a charge of 0 and −2 it has taken one As's site in r²SCAN, so the atom without a site is the host's.", "r²SCAN": 3.94, "HSE06": 3.86, "rev-vdW-DF2": 3.45}, {"member": "P", "r²SCAN": 3.44, "HSE06": 3.41, "rev-vdW-DF2": 3.22}, {"member": "Cl", "r²SCAN": 1.85, "HSE06": 1.99, "rev-vdW-DF2": 1.54}, {"member": "Ar", "r²SCAN": 4.79, "HSE06": 4.92, "rev-vdW-DF2": 4.43}, {"member": "K", "r²SCAN": 2.45, "HSE06": 2.66, "rev-vdW-DF2": 2.31}, {"member": "Ti", "r²SCAN": 1.46, "rev-vdW-DF2": 1.76}, {"member": "Cr", "r²SCAN": 1.93, "rev-vdW-DF2": 2.4}, {"member": "Mn", "note": "HSE06's value rests on elemental Mn, and a hybrid is poorly suited to a magnetic metal. It was also given starting structures that our other runs suggested, which other members may have lacked. At a charge of 0 it has taken one Ga's site in r²SCAN, so the atom without a site is the host's.", "r²SCAN": 1.62, "HSE06": 1.05, "rev-vdW-DF2": 2.17}, {"member": "Fe", "note": "It was also given starting structures that our other runs suggested, which other members may have lacked.", "r²SCAN": 2.4, "rev-vdW-DF2": 2.55}, {"member": "Co", "r²SCAN": 1.9, "rev-vdW-DF2": 2.29}, {"member": "Ni", "note": "HSE06's value rests on elemental Ni, and a hybrid is poorly suited to a magnetic metal.", "r²SCAN": 1.64, "HSE06": 1.39, "rev-vdW-DF2": 1.54}, {"member": "Cu", "note": "It was also given starting structures that our other runs suggested, which other members may have lacked.", "r²SCAN": 1.68, "HSE06": 1.46, "rev-vdW-DF2": 1.67}, {"member": "Zn", "note": "The charge in mid-gap is +2 in r²SCAN, +2 in HSE06, 0 in rev-vdW-DF2. It was also given starting structures that our other runs suggested, which other members may have lacked. At a charge of 0 it has taken one Ga's site in r²SCAN, so the atom without a site is the host's.", "r²SCAN": 2.37, "HSE06": 2.23, "rev-vdW-DF2": 2.12}, {"member": "Mo", "note": "HSE06's value rests on elemental Mo, and a hybrid is poorly suited to a metal with partly filled d bands.", "r²SCAN": 3.67, "HSE06": 3.53, "rev-vdW-DF2": 3.73}, {"member": "Ru", "note": "The charge in mid-gap is 0 in r²SCAN, 0 in HSE06, +1 in rev-vdW-DF2. HSE06's value rests on elemental Ru, and a hybrid is poorly suited to a metal with partly filled d bands.", "r²SCAN": 2.91, "HSE06": 2.5, "rev-vdW-DF2": 3.11}, {"member": "Pd", "note": "HSE06's value rests on elemental Pd, and a hybrid is poorly suited to a metal with partly filled d bands.", "r²SCAN": 1.33, "HSE06": 0.97, "rev-vdW-DF2": 1.36}, {"member": "Ag", "r²SCAN": 2.15, "HSE06": 2.04, "rev-vdW-DF2": 2.09}, {"member": "Ta", "note": "HSE06's value rests on elemental Ta, and a hybrid is poorly suited to a metal with partly filled d bands.", "r²SCAN": 3.89, "HSE06": 3.75, "rev-vdW-DF2": 4.06}, {"member": "W", "note": "HSE06's value rests on elemental W, and a hybrid is poorly suited to a metal with partly filled d bands.", "r²SCAN": 5.01, "HSE06": 4.97, "rev-vdW-DF2": 4.95}, {"member": "Pt", "note": "HSE06's value rests on elemental Pt, and a hybrid is poorly suited to a metal with partly filled d bands.", "r²SCAN": 1.87, "HSE06": 1.62, "rev-vdW-DF2": 1.96}, {"member": "Au", "r²SCAN": 2.58, "HSE06": 2.53, "rev-vdW-DF2": 2.57}], "agreement": {"margin": 0.1, "all methods": {"on_each_member's_sign": {"agree": 31, "disagree": 0}, "on_each_pair's_order": {"agree": 405, "disagree": 24, "too_close_to_tell": 32}}, "rev-vdW-DF2 against r²SCAN": {"on_each_member's_sign": {"agree": 30, "disagree": 0}, "on_each_pair's_order": {"agree": 389, "disagree": 15, "too_close_to_tell": 31}, "mean_difference": -0.00333, "mean_absolute_difference_as_percent_of_the_mean_size": 7.7, "mean_absolute_difference_in_changes_between_members_as_percent_of_their_mean_size": 15.7}, "HSE06 against r²SCAN": {"on_each_member's_sign": {"agree": 27, "disagree": 0}, "on_each_pair's_order": {"agree": 329, "disagree": 5, "too_close_to_tell": 17}, "mean_difference": -0.0415, "mean_absolute_difference_as_percent_of_the_mean_size": 6.9, "mean_absolute_difference_in_changes_between_members_as_percent_of_their_mean_size": 13.1}}}, {"quantity": "its charge with the Fermi level in mid-gap", "methods_and_checks": ["Each member is one guest atom in a supercell at one k-point, corrected for the cell's size, and usually by a larger cell in r²SCAN, which in narrow gaps has four. With VASP its structures were searched for in PBEsol and relaxed in r²SCAN, with rVV10 where that is named. The hybrids HSE06 and DD-RSH-CAM, in our DFT code, start mainly from those and from each other's, and r²SCAN's levels are set against HSE06's band edges, so the three aren't independent. Spin–orbit coupling is left out. Where an element has several sites, members may be on different ones. A value that isn't settled is left out, and the members' own records have further doubts. On 104 measured levels r²SCAN was 14% of the gap off on average, which passed our mark. It missed on 3d metals on a site and in Ge. On 105 measured levels HSE06 was 13% of the gap off on average, which passed our mark. It missed on 3d metals on a site, on interstitials and in Ge. On 98 measured levels DD-RSH-CAM was 16% of the gap off on average, which passed our mark. It missed on 3d metals on a site, on interstitials, in Ge, on single acceptors, on interstitial hydrogen and on 3d metals. The tests of the method as it's run here weren't blind: the calculation, and our rules for which values count, were refined after results on those cases had been seen, though nothing was fitted to them. In earlier blind tests against measurement, all three passed our mark on hydrogen and missed it on single donors, and r²SCAN passed it on 3d metals and missed it on single acceptors. In the tallies, a charge of 0 or two equal charges count as too close to tell."], "members": [{"member": "H", "r²SCAN": 1.0, "HSE06": 1.0, "DD-RSH-CAM": 1.0}, {"member": "Li", "r²SCAN": 1.0, "HSE06": 1.0, "DD-RSH-CAM": 1.0}, {"member": "B", "note": "At a charge of +1 it has taken one Ga's site in r²SCAN, so the atom without a site is the host's.", "r²SCAN": 1.0, "HSE06": 1.0, "DD-RSH-CAM": 1.0}, {"member": "C", "r²SCAN": 0.0, "HSE06": 0.0, "DD-RSH-CAM": 0.0}, {"member": "N", "r²SCAN": 0.0, "HSE06": 0.0, "DD-RSH-CAM": 0.0}, {"member": "O", "r²SCAN": 0.0, "HSE06": 0.0, "DD-RSH-CAM": 0.0}, {"member": "F", "r²SCAN": -1.0, "HSE06": -1.0, "DD-RSH-CAM": -1.0}, {"member": "Na", "r²SCAN": 1.0, "HSE06": 1.0, "DD-RSH-CAM": 1.0}, {"member": "Mg", "note": "It was also given starting structures that our other runs suggested, which other members may have lacked. At a charge of 0 it has taken one Ga's site in r²SCAN, so the atom without a site is the host's.", "r²SCAN": 2.0, "HSE06": 2.0, "DD-RSH-CAM": 2.0}, {"member": "Al", "note": "At a charge of +1 it has taken one Ga's site in r²SCAN, so the atom without a site is the host's.", "r²SCAN": 1.0, "HSE06": 1.0, "DD-RSH-CAM": 1.0}, {"member": "Si", "note": "It was also given starting structures that our other runs suggested, which other members may have lacked. At a charge of +2 it has taken one Ga's site in r²SCAN, so the atom without a site is the host's. At a charge of 0 and −2 it has taken one As's site in r²SCAN, so the atom without a site is the host's.", "r²SCAN": 2.0, "HSE06": 2.0, "DD-RSH-CAM": 2.0}, {"member": "P", "r²SCAN": 1.0, "HSE06": 1.0, "DD-RSH-CAM": 1.0}, {"member": "Cl", "r²SCAN": 1.0, "HSE06": 1.0, "DD-RSH-CAM": 1.0}, {"member": "Ar", "r²SCAN": 0.0, "HSE06": 0.0, "DD-RSH-CAM": 0.0}, {"member": "K", "r²SCAN": 1.0, "HSE06": 1.0, "DD-RSH-CAM": 1.0}, {"member": "Ti", "r²SCAN": 1.0}, {"member": "Cr", "r²SCAN": 1.0}, {"member": "Mn", "note": "It was also given starting structures that our other runs suggested, which other members may have lacked. At a charge of 0 it has taken one Ga's site in r²SCAN, so the atom without a site is the host's.", "r²SCAN": 2.0, "HSE06": 2.0, "DD-RSH-CAM": 2.0}, {"member": "Fe", "note": "It was also given starting structures that our other runs suggested, which other members may have lacked.", "r²SCAN": 1.0, "DD-RSH-CAM": 2.0}, {"member": "Co", "r²SCAN": 1.0}, {"member": "Ni", "r²SCAN": 0.0, "HSE06": 0.0}, {"member": "Cu", "note": "It was also given starting structures that our other runs suggested, which other members may have lacked.", "r²SCAN": 1.0, "HSE06": 1.0, "DD-RSH-CAM": 1.0}, {"member": "Zn", "note": "It was also given starting structures that our other runs suggested, which other members may have lacked. At a charge of 0 it has taken one Ga's site in r²SCAN, so the atom without a site is the host's.", "r²SCAN": 2.0, "HSE06": 2.0, "DD-RSH-CAM": 2.0}, {"member": "Mo", "r²SCAN": 1.0, "HSE06": 1.0, "DD-RSH-CAM": 1.0}, {"member": "Ru", "r²SCAN": 0.0, "HSE06": 0.0, "DD-RSH-CAM": 0.0}, {"member": "Pd", "r²SCAN": 0.0, "HSE06": 0.0, "DD-RSH-CAM": 0.0}, {"member": "Ag", "r²SCAN": 1.0, "HSE06": 1.0, "DD-RSH-CAM": 1.0}, {"member": "Ta", "r²SCAN": 2.0, "HSE06": 2.0, "DD-RSH-CAM": 2.0}, {"member": "W", "r²SCAN": 1.0, "HSE06": 1.0, "DD-RSH-CAM": 1.0}, {"member": "Pt", "r²SCAN": 0.0, "HSE06": 0.0, "DD-RSH-CAM": 0.0}, {"member": "Au", "r²SCAN": 1.0, "HSE06": 1.0, "DD-RSH-CAM": 1.0}], "agreement": {"all methods": {"on_each_member's_sign": {"agree": 20, "disagree": 0, "too_close_to_tell": 8}, "on_each_pair's_order": {"agree": 243, "disagree": 0, "too_close_to_tell": 134}}, "HSE06 against r²SCAN": {"on_each_member's_sign": {"agree": 19, "disagree": 0, "too_close_to_tell": 8}, "on_each_pair's_order": {"agree": 235, "disagree": 0, "too_close_to_tell": 116}, "mean_difference": 0.0, "mean_absolute_difference_as_percent_of_the_mean_size": 0.0, "mean_absolute_difference_in_changes_between_members_as_percent_of_their_mean_size": 0.0}, "DD-RSH-CAM against r²SCAN": {"on_each_member's_sign": {"agree": 20, "disagree": 0, "too_close_to_tell": 7}, "on_each_pair's_order": {"agree": 224, "disagree": 0, "too_close_to_tell": 127}, "mean_difference": 0.037, "mean_absolute_difference_as_percent_of_the_mean_size": 4.0, "mean_absolute_difference_in_changes_between_members_as_percent_of_their_mean_size": 9.0}}}, {"quantity": "the distance from the guest to its nearest atom at that charge, in Å", "methods_and_checks": ["It is VASP's, in the first supercell, after a search in PBEsol, and wasn't checked against measurement. Each functional relaxes from the last one's structure, and stops once it's predicted to gain under 8 meV more (16 in r²SCAN, after its first step), so distances may be a few hundredths of an Å off its own minimum, or still the last one's."], "members": [{"member": "H", "r²SCAN": 1.54}, {"member": "Li", "r²SCAN": 2.46}, {"member": "B", "note": "At a charge of +1 it has taken one Ga's site in r²SCAN, so the atom without a site is the host's.", "r²SCAN": 1.99}, {"member": "C", "r²SCAN": 1.85}, {"member": "N", "r²SCAN": 1.8}, {"member": "O", "r²SCAN": 1.79}, {"member": "F", "r²SCAN": 2.22}, {"member": "Na", "r²SCAN": 2.61}, {"member": "Mg", "note": "It was also given starting structures that our other runs suggested, which other members may have lacked. At a charge of 0 it has taken one Ga's site in r²SCAN, so the atom without a site is the host's.", "r²SCAN": 2.53}, {"member": "Al", "note": "At a charge of +1 it has taken one Ga's site in r²SCAN, so the atom without a site is the host's.", "r²SCAN": 2.41}, {"member": "Si", "note": "It was also given starting structures that our other runs suggested, which other members may have lacked. At a charge of +2 it has taken one Ga's site in r²SCAN, so the atom without a site is the host's. At a charge of 0 and −2 it has taken one As's site in r²SCAN, so the atom without a site is the host's.", "r²SCAN": 2.42}, {"member": "P", "r²SCAN": 2.21}, {"member": "Cl", "r²SCAN": 2.25}, {"member": "Ar", "r²SCAN": 2.61}, {"member": "K", "r²SCAN": 2.68}, {"member": "Ti", "r²SCAN": 2.59}, {"member": "Cr", "r²SCAN": 2.53}, {"member": "Mn", "note": "It was also given starting structures that our other runs suggested, which other members may have lacked. At a charge of 0 it has taken one Ga's site in r²SCAN, so the atom without a site is the host's.", "r²SCAN": 2.51}, {"member": "Fe", "note": "It was also given starting structures that our other runs suggested, which other members may have lacked.", "r²SCAN": 2.52}, {"member": "Co", "r²SCAN": 2.52}, {"member": "Ni", "r²SCAN": 2.38}, {"member": "Cu", "note": "It was also given starting structures that our other runs suggested, which other members may have lacked.", "r²SCAN": 2.4}, {"member": "Zn", "note": "It was also given starting structures that our other runs suggested, which other members may have lacked. At a charge of 0 it has taken one Ga's site in r²SCAN, so the atom without a site is the host's.", "r²SCAN": 2.51}, {"member": "Mo", "r²SCAN": 2.52}, {"member": "Ru", "r²SCAN": 2.52}, {"member": "Pd", "r²SCAN": 2.45}, {"member": "Ag", "r²SCAN": 2.59}, {"member": "Ta", "r²SCAN": 2.64}, {"member": "W", "r²SCAN": 2.51}, {"member": "Pt", "r²SCAN": 2.4}, {"member": "Au", "r²SCAN": 2.51}]}]}